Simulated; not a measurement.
{"defect": "a vacancy of Ga", "place": "5.8 Å into the Al₀.₂₅Ga₀.₇₅N from interface 1, the metal face, (0001), of Al₀.₂₅Ga₀.₇₅N under Si₃N₄", "stack": "Si₃N₄ on the polar faces of Al₀.₂₅Ga₀.₇₅N", "series": ["the Ga vacancy in a stack of Si₃N₄ on the polar faces of Al₀.₂₅Ga₀.₇₅N, by its depth at interface 2, the N face, (000-1), of Al₀.₂₅Ga₀.₇₅N under Si₃N₄"], "model": "The clean cell has 292 atoms and is 11.5 × 11.5 Å in the plane. It repeats 12 Å of Al₀.₂₅Ga₀.₇₅N and 11 Å of amorphous Si₃N₄, with no vacuum. In the plane the Al₀.₂₅Ga₀.₇₅N has r²SCAN's lattice constant of GaN (a = 3.184 Å). About a quarter of each plane's cations are Al, at random, but its band edges are an ordered alloy's. The film is one small network of about 3.0 g/cm³, which stands in for the glass. 10% of its atoms are H, which its band edges and permittivity leave out. Interface 1 has ten Ga–N and three Al–N bonds to the film. Interface 2 has seven N–Si bonds to the film, with three threefold N atoms left unbonded to it. Both faces' bonding was chosen by counting electrons, to fill every bond and to offset the crystal's polarisation. In r²SCAN the highest filled level, which lies mostly on N in the film, is 0.5 eV over the channel's valence edge. The cell has one twofold N atom, five fourfold N atoms and one fivefold Si atom. The cell has the bonds of a model of Si₃N₄ on the polar faces of GaN. That is one of 48 networks that were annealed by switching bonds under a model of springs, with 21 H atoms on chosen sorts of site. The learned potential PET-MAD relaxed the lowest, and r²SCAN chose among eight for a low energy, a clean gap, a small field in the channel and a usual density. The cell was aged until 47 anneals and pushes with PET-MAD proposed nothing that r²SCAN put 0.01 eV lower. r²SCAN then relaxed its atoms and its period. A real interface has many local structures, and this is only one.", "method": "Plane-wave PAW DFT in our DFT code, with waves that fade out about a cutoff of 510 eV and end at 561, the one k-point (¼, ¼, ¼) and 0.01 eV of Gaussian smearing. The meta-GGA r²SCAN and the screened hybrid HSE06 each relaxed all the atoms, at a fixed lattice. The learned potential PET-MAD, which knows no charge, relaxed 86 starts near this site and proposed 32 forms. Rough neutral single points, and then the relaxed states' orbitals, suggested which charges could be stable with the Fermi level between about 0.0 and 4.0 eV on HSE06's scale below. No charge past ±4 was tried, nor past ±2 in a cell that differs from the clean one only by an O atom or an added H. r²SCAN relaxed the likeliest forms, and some that were built by rule, with the charge +4, +3, +2, +1, 0, −1, −2 or −3. In each charge that it held, it also relaxed any new form among the lowest two that another learned potential found from those forms and 32 or more distortions. That search had two rounds, whose starts and forms are counted together, repeats included. The second had more and other distortions, and handed up to twice as many forms to r²SCAN. HSE06 relaxed the lowest of them and further starts, with the charge +4, +3, +2, +1, 0, −1, −2 or −3. Each charge's lowest state was then solved again, in every functional, with a free spin and a search for lower electronic states. A charge counts only if it stays at the defect. Its periodic images are removed by this study's own solution of Komsa and Pasquarello's model, with a Gaussian charge and a fitted dipole between layers of calculated permittivity, lined up at the far atoms. As a check, HSE06 relaxed each state again in a cell of twice the area, without that search. A layer's band edges are calculated apart, in the same functional on a k-mesh, and lined up by the potential at its inner atoms. They are the bulk material's, and lack a thin layer's confinement, though a monolayer's are those of the lone sheet. A crystal's have r²SCAN's shift from spin–orbit coupling, which nothing else has, and a glass's lie in the tails of its bands. No energy has vibrations or temperature.", "known_errors": "Against 10 measured levels of dangling bonds at Si and SiC under SiO₂, HSE06 was 0.58 eV off on average (28% of the gap). That failed our check, as it did no better between like cases than predicting no change. On Si its +1/0 levels were on average 0.31 eV too low (28%), and its 0/−1 levels 0.13 eV too high (12%). On SiC those of a C adatom over a second-layer C, which may not be the measured centre, were 2.01 eV too high (62%). On the hollow site, which was tried afterwards, its +1/0 level was 0.43 eV too low (13%), and its 0/−1 level 0.92 eV too high (28%). Against 46 measured levels of main-group defects in bulk crystals, placed in the middle of such stacks' channels, HSE06 gave a value for 43, and was 0.13 eV off on average (7% of the gap). That missed our marks, but beat predicting no change between like cases. Against 24 measured levels of transition metals placed likewise, HSE06 was 0.18 eV off on average (13% of the gap). That passed our check. Against 9 measured levels in insulators, which are less surely assigned, HSE06 gave a value for 7, and was 0.54 eV off on average (8% of the insulator's calculated gap), mostly too low. That missed our marks, but beat predicting no change between like cases. Against 36 measured valence offsets at insulators, HSE06 was 0.73 eV off on average (36% of their size), mostly too low. That missed our marks, but beat predicting no change between like cases. HSE06's isotropic hyperfine couplings were a median of 22% from 9 measured ones. That missed our marks, but beat predicting no change between like cases. This stack's HSE06 barrier for holes from Al₀.₂₅Ga₀.₇₅N into amorphous Si₃N₄, at its (0001) face, is 0.83 eV (19% of the latter layer's calculated gap) under one laboratory's measurement. This stack's HSE06 barrier for electrons from Al₀.₂₅Ga₀.₇₅N into amorphous Si₃N₄, at its (0001) face, is 0.70 eV (94%) over one laboratory's measurement. At the nitride's K centre (a dangling bond on Si with three N behind it), HSE06 had the neutral's spin on that Si, as measured, at 6 of 6 sites, and the measured negative U at 2 of 6 sites (with no value at 1). The mean of its two levels was 1.22 eV too low (27% of the gap). This is no independent check. A 4×4 k-mesh moved r²SCAN's formation energies of seven defects by up to 0.03 eV (about 1%) in a stack on Si that is 12 Å wide, and a Si vacancy's by 0.18 eV (about 5%) in one of 11 Å. The search for forms had one round unless the method says two, and it can miss a lower one, above all in a glass. After one round, a harder search put some charge over 0.1 eV lower in r²SCAN in 18 of 70 random defects, by 0.55 eV on average (19% of those formation energies) and up to 1.3. After two, a third round did so in 8 of 50 others, by 0.47 eV on average (23% of those formation energies) and up to 1.0. A state with fewer than two unpaired electrons had our DFT code's light search for lower electronic states, and its standard one lowered none of 180 such states. In 139 defects, VASP's r²SCAN levels on the same structures differed by 0.02 eV on average (0.8% of the first layer's HSE06 gap).", "notes": ["In HSE06's charge +4, +3 and +2 a neighbouring N has moved into the vacant site and left its own, which makes another defect. So a level between such a charge and another joins two different defects.", "In charge +1 the atoms ended in different forms in HSE06 and r²SCAN, so part of their difference is one of structure.", "HSE06's charge +1 has opposed spins, and is a broken-symmetry state.", "In HSE06 the valence band of amorphous Si₃N₄ reaches into the gap of Al₀.₂₅Ga₀.₇₅N, to 0.83 eV, so a level or a Fermi level under that lies in that band."], "conventions": "Edges, levels and orbitals count from each functional's own valence edge of Al₀.₂₅Ga₀.₇₅N, where that layer comes nearest to the defect. A formation energy has the Fermi level there, and exchanges atoms with α-Ga. A solid element has its r²SCAN structure, a dense k-mesh, and no spin unless it's Cr, Mn, Fe, Co or Ni. A hybrid's energy for a metal is a doubtful zero, as the program often warned there of an unstable state, and its search lowered Co and Ni by 0.1 to 0.3 eV an atom. Atoms keep their numbers in the clean stack. The near atoms' places count from the defect's centre, with z across the layers. Each is at its periodic image nearest that, so a bond may cross the cell's edge. An IAO charge is an atom's charge in our DFT code's intrinsic atomic orbitals. A distortion includes any shift of whole layers against each other, which so small a cell can exaggerate.", "the_site_in_the_clean_stack_in_HSE06": {"atoms": [{"atom": "Ga78", "bonds_angstrom": ["N 1.949", "N 1.960", "N 1.962", "N 1.962"], "bond_angles_degrees": [105.9, 108.7, 109.4, 110.9, 110.9, 111.1], "iao_charge": 0.85}], "distances_between_its_neighbours_angstrom": [3.12, 3.19, 3.2, 3.22, 3.22, 3.23]}, "band_edges_eV": {"HSE06": {"Al₀.₂₅Ga₀.₇₅N": {"valence": 0.0, "conduction": 3.72}, "amorphous Si₃N₄": {"valence": 0.83, "conduction": 5.27}}, "HISS": {"Al₀.₂₅Ga₀.₇₅N": {"valence": 0.0, "conduction": 4.6}, "amorphous Si₃N₄": {"valence": 0.75, "conduction": 6.03}}, "TASK": {"Al₀.₂₅Ga₀.₇₅N": {"valence": 0.0, "conduction": 3.68}, "amorphous Si₃N₄": {"valence": 0.93, "conduction": 5.44}}, "r²SCAN": {"Al₀.₂₅Ga₀.₇₅N": {"valence": 0.0, "conduction": 2.9}, "amorphous Si₃N₄": {"valence": 0.87, "conduction": 4.43}}, "G₀W₀ from HSE06, in the bulk crystal, on HSE06's scale, with no like correction to the defect's levels": {"known_error": "G₀W₀'s edges aren't shown to be better than the hybrids'. It has no vertex terms or vibrations, its gap of Si is 1.41 eV, or 26% over the 1.12 measured at room temperature, and a start from r²SCAN made seven crystals' gaps 6 to 15% narrower.", "Al₀.₂₅Ga₀.₇₅N": {"valence": -0.83, "conduction": 3.66}}}, "lowest held charges as the Fermi level rises through the gap of Al₀.₂₅Ga₀.₇₅N": {"HSE06": ["+4", "+3", "+2", "0", "−1", "−2", "−3"], "HISS": ["+4", "+3", "+1", "0", "−1", "−2", "−3"], "TASK": ["+3", "0", "−1", "−2", "−3"], "r²SCAN": ["+3", "0", "−1", "−2", "−3"]}, "charge_transition_levels": [{"charges": "+4/+3", "eV": {"HSE06": 0.22, "HISS": 0.64, "TASK": -0.09}, "against Al₀.₂₅Ga₀.₇₅N": {"in the gap": ["HSE06", "HISS"], "under the valence edge": ["TASK"]}, "in_HSE06": {"both_charges_can_be_the_lowest": true, "mass_weighted_distortion_angstrom_root_u": 1.9, "from the edges of Al₀.₂₅Ga₀.₇₅N, eV": {"over_valence": 0.22, "under_conduction": 3.51}, "from the edges of amorphous Si₃N₄, eV": {"over_valence": -0.61, "under_conduction": 5.06}, "at the fixed atoms of charge +4": {"vertical_level_eV": 0.94, "relaxation_energy_eV": 0.72}, "eV in a cell of twice the area": 0.23}}, {"charges": "+3/+2", "eV": {"HSE06": 1.2, "HISS": 1.51, "TASK": 0.68, "r²SCAN": 0.61}, "against Al₀.₂₅Ga₀.₇₅N": {"in the gap": ["HSE06", "HISS", "TASK", "r²SCAN"]}, "in_HSE06": {"both_charges_can_be_the_lowest": true, "mass_weighted_distortion_angstrom_root_u": 4.1, "note": "The two charges differ in their bonds, so the distortion and any relaxation energy include that rebonding, which may have a barrier.", "from the edges of Al₀.₂₅Ga₀.₇₅N, eV": {"over_valence": 1.2, "under_conduction": 2.52}, "from the edges of amorphous Si₃N₄, eV": {"over_valence": 0.37, "under_conduction": 4.07}, "at the fixed atoms of charge +3": {"vertical_level_eV": 2.29, "relaxation_energy_eV": 1.09}, "at the fixed atoms of charge +2": {"vertical_level_eV": 0.25, "relaxation_energy_eV": 0.95}, "eV in a cell of twice the area": 1.16}}, {"charges": "+3/0", "eV": {"HSE06": 1.21, "HISS": 1.51, "TASK": 0.42, "r²SCAN": 0.45}, "against Al₀.₂₅Ga₀.₇₅N": {"in the gap": ["HSE06", "HISS", "TASK", "r²SCAN"]}}, {"charges": "+2/+1", "eV": {"HSE06": 1.48, "HISS": 1.32, "TASK": 0.27, "r²SCAN": 1.38}, "against Al₀.₂₅Ga₀.₇₅N": {"in the gap": ["HSE06", "HISS", "TASK", "r²SCAN"]}, "in_HSE06": {"both_charges_can_be_the_lowest": false, "mass_weighted_distortion_angstrom_root_u": 11.0, "note": "The two charges differ in their bonds, so the distortion and any relaxation energy include that rebonding, which may have a barrier.", "from the edges of Al₀.₂₅Ga₀.₇₅N, eV": {"over_valence": 1.48, "under_conduction": 2.24}, "from the edges of amorphous Si₃N₄, eV": {"over_valence": 0.65, "under_conduction": 3.79}, "at the fixed atoms of charge +2": {"vertical_level_eV": 3.0, "relaxation_energy_eV": 1.52}, "eV in a cell of twice the area": 1.39}}, {"charges": "+2/0", "eV": {"HSE06": 1.22, "HISS": 1.51, "TASK": 0.29, "r²SCAN": 0.37}, "against Al₀.₂₅Ga₀.₇₅N": {"in the gap": ["HSE06", "HISS", "TASK", "r²SCAN"]}, "in_HSE06": {"both_charges_can_be_the_lowest": true, "mass_weighted_distortion_angstrom_root_u": 10.9, "note": "The two charges differ in their bonds, so the distortion and any relaxation energy include that rebonding, which may have a barrier.", "from the edges of Al₀.₂₅Ga₀.₇₅N, eV": {"over_valence": 1.22, "under_conduction": 2.5}, "from the edges of amorphous Si₃N₄, eV": {"over_valence": 0.4, "under_conduction": 4.05}, "eV in a cell of twice the area": 1.17}}, {"charges": "+1/0", "eV": {"HSE06": 0.97, "HISS": 1.7, "TASK": 0.3, "r²SCAN": -0.63}, "against Al₀.₂₅Ga₀.₇₅N": {"in the gap": ["HSE06", "HISS", "TASK"], "under the valence edge": ["r²SCAN"]}, "in_HSE06": {"both_charges_can_be_the_lowest": false, "mass_weighted_distortion_angstrom_root_u": 1.5, "from the edges of Al₀.₂₅Ga₀.₇₅N, eV": {"over_valence": 0.97, "under_conduction": 2.75}, "from the edges of amorphous Si₃N₄, eV": {"over_valence": 0.14, "under_conduction": 4.3}, "at the fixed atoms of charge +1": {"vertical_level_eV": 1.36, "relaxation_energy_eV": 0.39}, "at the fixed atoms of charge 0": {"vertical_level_eV": 0.6, "relaxation_energy_eV": 0.37}, "eV in a cell of twice the area": 0.96}}, {"charges": "0/−1", "eV": {"HSE06": 1.6, "HISS": 1.88, "TASK": 1.05, "r²SCAN": 1.13}, "against Al₀.₂₅Ga₀.₇₅N": {"in the gap": ["HSE06", "HISS", "TASK", "r²SCAN"]}, "in_HSE06": {"both_charges_can_be_the_lowest": true, "mass_weighted_distortion_angstrom_root_u": 1.9, "from the edges of Al₀.₂₅Ga₀.₇₅N, eV": {"over_valence": 1.6, "under_conduction": 2.12}, "from the edges of amorphous Si₃N₄, eV": {"over_valence": 0.77, "under_conduction": 3.67}, "at the fixed atoms of charge 0": {"vertical_level_eV": 2.18, "relaxation_energy_eV": 0.59}, "at the fixed atoms of charge −1": {"vertical_level_eV": 1.04, "relaxation_energy_eV": 0.55}, "eV in a cell of twice the area": 1.61}}, {"charges": "−1/−2", "eV": {"HSE06": 1.96, "HISS": 2.47, "TASK": 1.47, "r²SCAN": 1.48}, "against Al₀.₂₅Ga₀.₇₅N": {"in the gap": ["HSE06", "HISS", "TASK", "r²SCAN"]}, "in_HSE06": {"both_charges_can_be_the_lowest": true, "mass_weighted_distortion_angstrom_root_u": 1.8, "from the edges of Al₀.₂₅Ga₀.₇₅N, eV": {"over_valence": 1.96, "under_conduction": 1.77}, "from the edges of amorphous Si₃N₄, eV": {"over_valence": 1.13, "under_conduction": 3.32}, "at the fixed atoms of charge −1": {"vertical_level_eV": 2.6, "relaxation_energy_eV": 0.64}, "at the fixed atoms of charge −2": {"vertical_level_eV": 1.41, "relaxation_energy_eV": 0.54}, "eV in a cell of twice the area": 2.0}}, {"charges": "−2/−3", "eV": {"HSE06": 2.44, "HISS": 2.96, "TASK": 1.97, "r²SCAN": 1.96}, "against Al₀.₂₅Ga₀.₇₅N": {"in the gap": ["HSE06", "HISS", "TASK", "r²SCAN"]}, "in_HSE06": {"both_charges_can_be_the_lowest": true, "mass_weighted_distortion_angstrom_root_u": 1.9, "from the edges of Al₀.₂₅Ga₀.₇₅N, eV": {"over_valence": 2.44, "under_conduction": 1.28}, "from the edges of amorphous Si₃N₄, eV": {"over_valence": 1.62, "under_conduction": 2.83}, "at the fixed atoms of charge −2": {"vertical_level_eV": 3.19, "relaxation_energy_eV": 0.74}, "eV in a cell of twice the area": 2.45}}], "U = E(q+1) + E(q−1) − 2E(q), in eV, by q": {"+3": {"HSE06": 0.98, "HISS": 0.86, "TASK": 0.77}, "+2": {"HSE06": 0.28, "HISS": -0.19, "TASK": -0.4, "r²SCAN": 0.77}, "+1": {"HSE06": -0.51, "HISS": 0.39, "TASK": 0.02, "r²SCAN": -2.01}, "0": {"HSE06": 0.63, "HISS": 0.18, "TASK": 0.76, "r²SCAN": 1.76}, "−1": {"HSE06": 0.36, "HISS": 0.59, "TASK": 0.42, "r²SCAN": 0.35}, "−2": {"HSE06": 0.49, "HISS": 0.49, "TASK": 0.5, "r²SCAN": 0.48}}, "charge_states": [{"charge": "+4", "formation_energy_eV": {"HSE06": 3.98, "HISS": 2.94}, "in_HSE06": {"net_spin_moment_mu_B": 1, "atoms": [{"atom": "N64", "bonds_angstrom": {"N65": 1.381, "Ga77": 2.064, "Ga80": 2.068, "Ga49": 2.108}, "bond_angles_degrees": [99.5, 101.3, 102.8, 107.4, 119.8, 123.3], "iao_charge": -0.51, "iao_charge_in_the_clean_stack": -0.86}, {"atom": "N62", "bonds_angstrom": {"Al88": 1.865, "Ga76": 1.931, "Ga47": 1.943}, "bond_angles_degrees": [114.9, 114.9, 118.9], "iao_charge": -0.64, "iao_charge_in_the_clean_stack": -0.91}, {"atom": "N93", "bonds_angstrom": {"N65": 1.267, "Al109": 1.972, "Ga110": 2.14}, "bond_angles_degrees": [110.1, 115.5, 119.9], "iao_charge": -0.4, "iao_charge_in_the_clean_stack": -0.91}, {"atom": "N65", "bonds_angstrom": {"N93": 1.267, "N64": 1.381}, "bond_angles_degrees": [119.8], "iao_charge": 0.07, "iao_charge_in_the_clean_stack": -0.96}, {"atom": "Al50", "bonds_angstrom": {"N36": 1.866, "N33": 1.87, "N38": 1.887, "N5": 1.937}, "bond_angles_degrees": [93.2, 95.3, 96.2, 117.8, 120.0, 120.1], "iao_charge": 1.11, "iao_charge_in_the_clean_stack": 1.08}, {"atom": "Al81", "bonds_angstrom": {"N96": 1.815, "N66": 1.82, "N63": 1.822}, "bond_angles_degrees": [115.1, 116.5, 123.3], "iao_charge": 1.15, "iao_charge_in_the_clean_stack": 1.08}, {"atom": "Ga83", "bonds_angstrom": {"N68": 1.868, "N71": 1.874, "N98": 1.876}, "bond_angles_degrees": [116.5, 116.7, 119.7], "iao_charge": 0.9, "iao_charge_in_the_clean_stack": 0.84}, {"atom": "Ga107", "bonds_angstrom": {"N91": 1.884, "N103": 1.901, "N122": 1.902}, "bond_angles_degrees": [114.5, 118.0, 119.1], "iao_charge": 0.9, "iao_charge_in_the_clean_stack": 0.84}], "distances_across_the_defect_angstrom": {"N93–N65": 1.27, "N64–N65": 1.38, "N64–N93": 2.29, "N62–N65": 2.91, "N64–N62": 3.36, "N62–N93": 3.41}, "new_bonds_angstrom": {"N5–Al50": 1.94, "N64–N65": 1.38, "N65–N93": 1.27}, "broken_bonds_angstrom": {"Al50–N65": 4.05, "N65–Al81": 3.85, "N65–Ga83": 3.11, "N93–Ga107": 2.83}, "largest_move_of_a_host_atom_angstrom": {"within 5 Å": 2.1, "beyond": 0.31}, "hirshfeld_spins": {"N62": 0.74}, "hyperfine_couplings_MHz": [{"atom": "Ga76", "isotope": "Ga-69", "isotropic": -111.5, "principal_values": [-113.5, -111.8, -109.3]}, {"atom": "N62", "isotope": "N-14", "isotropic": 30.9, "principal_values": [-8.2, -7.5, 108.4]}, {"atom": "Ga47", "isotope": "Ga-69", "isotropic": -96.1, "principal_values": [-100.7, -97.1, -90.3]}, {"atom": "Al88", "isotope": "Al-27", "isotropic": -32.5, "principal_values": [-34.2, -33.4, -29.7]}], "localised_orbitals": [{"eV": 0.8, "spin": "down", "filling": 0.0, "share_on_the_near_atoms": 0.82, "largest_shares": {"N62": 0.64}}, {"eV": 1.65, "spin": "up", "filling": 0.0, "share_on_the_near_atoms": 0.8, "largest_shares": {"N65": 0.31, "N93": 0.2, "N64": 0.07, "Ga107": 0.07}}, {"eV": 1.69, "spin": "down", "filling": 0.0, "share_on_the_near_atoms": 0.79, "largest_shares": {"N65": 0.29, "N93": 0.18, "Ga107": 0.07, "N64": 0.07}}], "included_correction_for_periodic_images_eV": 1.59, "near_atoms_angstrom": {"N65": [0.65, -0.08, 0.26], "N93": [0.49, -0.12, 1.52], "N64": [1.24, -1.15, -0.38], "N62": [-2.05, -0.57, -0.7], "Ga49": [1.29, -1.2, -2.49], "N33": [-0.03, 0.03, -3.11], "Ga110": [0.49, 1.78, 2.51], "Al88": [-3.11, 0.79, 0.01], "Ga76": [-2.21, -2.35, 0.04], "Ga47": [-1.81, -0.5, -2.63], "Ga77": [0.86, -3.12, 0.11], "Ga80": [3.22, -0.77, 0.06], "Al109": [1.47, -1.44, 2.6], "Ga107": [-2.03, -0.64, 2.72], "Ga83": [2.56, 2.36, 0.1], "Al81": [-1.15, 3.32, 0.07], "N96": [-0.84, 3.01, 1.83], "N103": [-3.05, 0.73, 1.89], "N63": [-2.64, 2.52, -0.6], "N68": [3.56, 0.99, -0.68], "N98": [2.3, 2.26, 1.96], "N91": [-2.13, -2.38, 2.0], "Al50": [0.46, 1.82, -3.31], "N36": [-0.87, 3.12, -3.16], "N38": [2.28, 2.32, -3.18], "N71": [2.6, 4.08, -0.64], "N66": [-0.42, 4.83, -0.63], "N122": [-1.75, -0.58, 4.6], "N5": [0.5, 1.78, -5.24]}}, "change of HSE06's formation energy in a cell of twice the area, eV": 0.1}, {"charge": "+3", "formation_energy_eV": {"HSE06": 4.2, "HISS": 3.58, "r²SCAN": 6.08}, "in_HSE06": {"net_spin_moment_mu_B": 0, "atoms": [{"atom": "N64", "bonds_angstrom": {"N65": 1.385, "Ga80": 2.051, "Ga77": 2.06, "Ga49": 2.107}, "bond_angles_degrees": [98.3, 101.7, 102.2, 108.3, 119.5, 124.1], "iao_charge": -0.51, "iao_charge_in_the_clean_stack": -0.86}, {"atom": "N62", "bonds_angstrom": {"Al88": 1.791, "Ga76": 1.86, "Ga47": 1.868}, "bond_angles_degrees": [111.0, 111.8, 115.7], "iao_charge": -0.99, "iao_charge_in_the_clean_stack": -0.91}, {"atom": "N93", "bonds_angstrom": {"N65": 1.268, "Al109": 1.96, "Ga110": 2.105}, "bond_angles_degrees": [111.3, 114.6, 119.2], "iao_charge": -0.41, "iao_charge_in_the_clean_stack": -0.91}, {"atom": "N65", "bonds_angstrom": {"N93": 1.268, "N64": 1.385}, "bond_angles_degrees": [119.5], "iao_charge": 0.1, "iao_charge_in_the_clean_stack": -0.96}, {"atom": "Al50", "bonds_angstrom": {"N33": 1.863, "N36": 1.869, "N38": 1.892, "N5": 1.945}, "bond_angles_degrees": [92.9, 95.1, 95.9, 118.2, 119.6, 120.2], "iao_charge": 1.1, "iao_charge_in_the_clean_stack": 1.08}, {"atom": "Al81", "bonds_angstrom": {"N63": 1.818, "N96": 1.819, "N66": 1.824}, "bond_angles_degrees": [115.4, 115.7, 123.4], "iao_charge": 1.15, "iao_charge_in_the_clean_stack": 1.08}, {"atom": "Ga83", "bonds_angstrom": {"N68": 1.864, "N98": 1.878, "N71": 1.878}, "bond_angles_degrees": [116.1, 116.5, 119.5], "iao_charge": 0.9, "iao_charge_in_the_clean_stack": 0.84}, {"atom": "Ga107", "bonds_angstrom": {"N91": 1.878, "N103": 1.896, "N122": 1.92}, "bond_angles_degrees": [113.6, 117.9, 118.9], "iao_charge": 0.9, "iao_charge_in_the_clean_stack": 0.84}], "distances_across_the_defect_angstrom": {"N93–N65": 1.27, "N64–N65": 1.38, "N64–N93": 2.29, "N62–N65": 2.81, "N64–N62": 3.24, "N62–N93": 3.28}, "new_bonds_angstrom": {"N5–Al50": 1.94, "N64–N65": 1.38, "N65–N93": 1.27}, "broken_bonds_angstrom": {"Al50–N65": 4.04, "N65–Al81": 3.84, "N65–Ga83": 3.04, "N93–Ga107": 2.83}, "largest_move_of_a_host_atom_angstrom": {"within 5 Å": 2.08, "beyond": 0.31}, "localised_orbitals": [{"eV": 2.08, "spin": "both", "filling": 0.0, "share_on_the_near_atoms": 0.8, "largest_shares": {"N65": 0.3, "N93": 0.19, "Ga107": 0.07, "N64": 0.07}}, {"eV": 2.64, "spin": "both", "filling": 0.0, "share_on_the_near_atoms": 0.57, "largest_shares": {"Ga83": 0.19, "Al81": 0.17, "N65": 0.08, "N71": 0.06}}], "included_correction_for_periodic_images_eV": 0.85, "near_atoms_angstrom": {"N65": [0.7, -0.05, 0.28], "N93": [0.51, -0.1, 1.53], "N64": [1.25, -1.14, -0.37], "N62": [-1.92, -0.52, -0.64], "Ga49": [1.28, -1.19, -2.48], "Ga110": [0.49, 1.77, 2.49], "N33": [-0.03, 0.03, -3.12], "Ga47": [-1.8, -0.51, -2.5], "Al88": [-3.05, 0.72, -0.03], "Ga76": [-2.2, -2.25, -0.01], "Ga77": [0.84, -3.1, 0.11], "Al109": [1.47, -1.44, 2.59], "Ga80": [3.22, -0.77, 0.06], "Ga107": [-2.02, -0.64, 2.68], "Ga83": [2.55, 2.35, 0.1], "Al81": [-1.15, 3.3, 0.07], "N96": [-0.84, 3.01, 1.83], "N103": [-3.06, 0.73, 1.89], "N63": [-2.65, 2.52, -0.6], "N68": [3.56, 1.0, -0.67], "N91": [-2.14, -2.38, 2.0], "N98": [2.3, 2.26, 1.96], "Al50": [0.46, 1.81, -3.3], "N36": [-0.87, 3.12, -3.16], "N38": [2.28, 2.32, -3.18], "N71": [2.59, 4.08, -0.64], "N66": [-0.42, 4.83, -0.62], "N122": [-1.75, -0.58, 4.58], "N5": [0.5, 1.78, -5.25]}}, "change of HSE06's formation energy in a cell of twice the area, eV": 0.11, "higher_forms_without_the_electronic_search": {"HSE06": [{"eV_higher": 0.39, "net_spin_moment_mu_B": 0, "new_bonds_angstrom": {"N5–Al50": 1.95, "N64–N65": 1.13}, "broken_bonds_angstrom": {"Ga49–N64": 3.34, "Al50–N65": 2.9, "N64–Ga77": 3.97, "N64–Ga80": 3.46, "N65–Ga83": 2.51}}], "r²SCAN": [{"eV_higher": 0.11, "net_spin_moment_mu_B": 0, "new_bonds_angstrom": {"N5–Al50": 1.96, "N64–N65": 1.16}, "broken_bonds_angstrom": {"Ga49–N64": 3.34, "Al50–N65": 2.89, "N64–Ga77": 3.92, "N64–Ga80": 3.43, "N65–Ga83": 2.39}}, {"eV_higher": 0.28, "net_spin_moment_mu_B": 0, "new_bonds_angstrom": {"N5–Al50": 1.95, "N62–N65": 1.61, "N64–N65": 1.55, "N65–N93": 1.56}, "broken_bonds_angstrom": {"Al50–N65": 3.99, "N65–Al81": 3.63, "N65–Ga83": 3.63}}, {"eV_higher": 0.86, "net_spin_moment_mu_B": 0, "new_bonds_angstrom": {"N62–N64": 1.4, "N62–N93": 1.29}, "broken_bonds_angstrom": {"Ga47–N62": 3.77, "N62–Ga76": 3.07, "N62–Al88": 3.77, "N93–Ga110": 2.72}}]}}, {"charge": "+2", "formation_energy_eV": {"HSE06": 5.4, "HISS": 5.09, "r²SCAN": 6.69}, "in_HSE06": {"net_spin_moment_mu_B": 1, "atoms": [{"atom": "N64", "bonds_angstrom": {"N65": 1.438, "Ga80": 2.0, "Ga77": 2.032, "Ga49": 2.101}, "bond_angles_degrees": [100.8, 100.8, 100.9, 108.5, 118.7, 124.5], "iao_charge": -0.52, "iao_charge_in_the_clean_stack": -0.86}, {"atom": "N62", "bonds_angstrom": {"Al88": 1.791, "Ga47": 1.857, "Ga76": 1.86}, "bond_angles_degrees": [111.9, 112.5, 116.9], "iao_charge": -0.99, "iao_charge_in_the_clean_stack": -0.91}, {"atom": "N93", "bonds_angstrom": {"N65": 1.43, "Al109": 1.931, "Ga110": 2.03, "Ga107": 2.15}, "bond_angles_degrees": [98.6, 104.8, 105.8, 109.7, 111.1, 125.7], "iao_charge": -0.56, "iao_charge_in_the_clean_stack": -0.91}, {"atom": "N65", "bonds_angstrom": {"N93": 1.43, "N64": 1.438}, "bond_angles_degrees": [117.8], "iao_charge": -0.05, "iao_charge_in_the_clean_stack": -0.96}, {"atom": "Al50", "bonds_angstrom": {"N33": 1.862, "N36": 1.87, "N38": 1.891, "N5": 1.949}, "bond_angles_degrees": [92.7, 95.0, 95.6, 118.3, 119.5, 120.4], "iao_charge": 1.1, "iao_charge_in_the_clean_stack": 1.08}, {"atom": "Al81", "bonds_angstrom": {"N96": 1.816, "N63": 1.823, "N66": 1.828}, "bond_angles_degrees": [115.6, 116.6, 122.0], "iao_charge": 1.14, "iao_charge_in_the_clean_stack": 1.08}, {"atom": "Ga83", "bonds_angstrom": {"N68": 1.866, "N98": 1.875, "N71": 1.898}, "bond_angles_degrees": [115.1, 116.8, 117.5], "iao_charge": 0.88, "iao_charge_in_the_clean_stack": 0.84}], "distances_across_the_defect_angstrom": {"N93–N65": 1.43, "N64–N65": 1.44, "N64–N93": 2.46, "N62–N65": 2.81, "N64–N62": 3.26, "N62–N93": 3.27}, "new_bonds_angstrom": {"N5–Al50": 1.95, "N64–N65": 1.44, "N65–N93": 1.43}, "broken_bonds_angstrom": {"Al50–N65": 4.05, "N65–Al81": 3.73, "N65–Ga83": 2.98}, "largest_move_of_a_host_atom_angstrom": {"within 5 Å": 2.05, "beyond": 0.32}, "hirshfeld_spins": {"N65": 0.59, "N64": 0.09}, "hyperfine_couplings_MHz": [{"atom": "Ga107", "isotope": "Ga-69", "isotropic": 193.6, "principal_values": [179.7, 180.0, 221.1]}, {"atom": "Ga80", "isotope": "Ga-69", "isotropic": 169.6, "principal_values": [158.0, 159.6, 191.4]}, {"atom": "N65", "isotope": "N-14", "isotropic": 55.1, "principal_values": [16.7, 16.8, 131.8]}, {"atom": "N64", "isotope": "N-14", "isotropic": 0.4, "principal_values": [-4.5, -3.6, 9.3]}], "localised_orbitals": [{"eV": 0.16, "spin": "down", "filling": 1.0, "share_on_the_near_atoms": 0.58, "largest_shares": {"N62": 0.45, "N1": 0.11}}, {"eV": 0.36, "spin": "up", "filling": 1.0, "share_on_the_near_atoms": 0.82, "largest_shares": {"N65": 0.27, "N62": 0.25, "N64": 0.09, "N93": 0.08}}, {"eV": 2.82, "spin": "down", "filling": 0.0, "share_on_the_near_atoms": 0.63, "largest_shares": {"Ga83": 0.22, "N65": 0.16, "Al81": 0.12, "N71": 0.05}}, {"eV": 2.87, "spin": "up", "filling": 0.0, "share_on_the_near_atoms": 0.56, "largest_shares": {"Ga83": 0.23, "Al81": 0.17, "N65": 0.07, "N71": 0.06}}, {"eV": 3.17, "spin": "down", "filling": 0.0, "share_on_the_near_atoms": 0.76, "largest_shares": {"N65": 0.38, "Al81": 0.07, "N64": 0.06}}], "included_correction_for_periodic_images_eV": 0.37, "near_atoms_angstrom": {"N65": [0.61, 0.0, 0.33], "N64": [1.22, -1.12, -0.32], "N93": [0.26, -0.13, 1.71], "N62": [-1.96, -0.55, -0.65], "Ga49": [1.25, -1.19, -2.42], "Ga107": [-1.7, -0.57, 2.47], "Ga110": [0.49, 1.72, 2.52], "N33": [-0.05, 0.02, -3.11], "Ga47": [-1.82, -0.51, -2.5], "Al88": [-3.07, 0.72, -0.03], "Ga77": [0.82, -3.07, 0.11], "Ga76": [-2.22, -2.27, -0.01], "Ga80": [3.16, -0.78, 0.07], "Al109": [1.43, -1.38, 2.6], "Ga83": [2.49, 2.31, 0.12], "Al81": [-1.15, 3.29, 0.08], "N96": [-0.82, 3.01, 1.84], "N63": [-2.65, 2.52, -0.61], "N68": [3.55, 0.99, -0.67], "N98": [2.3, 2.25, 1.98], "Al50": [0.45, 1.81, -3.29], "N36": [-0.88, 3.11, -3.16], "N38": [2.27, 2.31, -3.17], "N71": [2.57, 4.06, -0.63], "N66": [-0.43, 4.82, -0.62], "N5": [0.49, 1.78, -5.24]}}, "change of HSE06's formation energy in a cell of twice the area, eV": 0.08, "higher_forms_without_the_electronic_search": {"r²SCAN": [{"eV_higher": 0.29, "net_spin_moment_mu_B": 1, "new_bonds_angstrom": {"N5–Al50": 1.96, "N62–N65": 1.47, "N65–N93": 1.46}, "broken_bonds_angstrom": {"Al50–N65": 4.03, "N65–Al81": 2.99, "N65–Ga83": 3.67}}]}}, {"charge": "+1", "formation_energy_eV": {"HSE06": 6.87, "HISS": 6.41, "r²SCAN": 8.07}, "in_HSE06": {"net_spin_moment_mu_B": 0, "atoms": [{"atom": "N64", "bonds_angstrom": {"Ga80": 1.926, "Ga77": 1.932, "Ga49": 1.937}, "bond_angles_degrees": [113.6, 115.5, 117.8], "iao_charge": -0.58, "iao_charge_in_the_clean_stack": -0.86}, {"atom": "N62", "bonds_angstrom": {"Al88": 1.883, "Ga76": 1.941, "Ga47": 1.943}, "bond_angles_degrees": [114.6, 115.5, 119.2], "iao_charge": -0.63, "iao_charge_in_the_clean_stack": -0.91}, {"atom": "N93", "bonds_angstrom": {"Al109": 1.898, "Ga107": 1.94, "Ga110": 1.945}, "bond_angles_degrees": [114.0, 116.4, 117.8], "iao_charge": -0.63, "iao_charge_in_the_clean_stack": -0.91}, {"atom": "N65", "bonds_angstrom": {"Al81": 1.898, "Ga83": 1.942, "Al50": 1.947}, "bond_angles_degrees": [115.0, 115.6, 118.3], "iao_charge": -0.67, "iao_charge_in_the_clean_stack": -0.96}], "distances_across_the_defect_angstrom": {"N64–N93": 3.53, "N62–N93": 3.62, "N62–N65": 3.66, "N64–N62": 3.67, "N64–N65": 3.68, "N93–N65": 3.72}, "largest_move_of_a_host_atom_angstrom": {"within 5 Å": 0.3, "beyond": 0.1}, "hirshfeld_spins": {"N64": -0.75, "N65": 0.75, "N62": -0.75, "N93": 0.74}, "localised_orbitals": [{"eV": 1.52, "spin": "up", "filling": 0.0, "share_on_the_near_atoms": 0.82, "largest_shares": {"N62": 0.41, "N64": 0.28}}, {"eV": 1.57, "spin": "down", "filling": 0.0, "share_on_the_near_atoms": 0.81, "largest_shares": {"N93": 0.39, "N65": 0.3}}, {"eV": 1.93, "spin": "up", "filling": 0.0, "share_on_the_near_atoms": 0.83, "largest_shares": {"N64": 0.42, "N62": 0.3}}], "included_correction_for_periodic_images_eV": 0.1, "near_atoms_angstrom": {"N64": [1.51, -1.48, -0.66], "N93": [0.05, -0.06, 2.22], "N62": [-2.05, -0.58, -0.69], "N65": [0.49, 2.05, -0.81], "N33": [0.0, 0.01, -3.1], "Ga49": [1.33, -1.29, -2.58], "Ga110": [0.46, 1.81, 2.57], "Ga83": [2.24, 2.27, 0.0], "Ga47": [-1.78, -0.53, -2.61], "Al81": [-0.89, 3.08, -0.02], "Al88": [-3.11, 0.8, 0.03], "Ga76": [-2.19, -2.37, 0.06], "Ga107": [-1.78, -0.56, 2.64], "Al109": [1.38, -1.35, 2.61], "Ga80": [3.16, -0.78, 0.04], "Ga77": [0.87, -3.15, 0.07], "Al50": [0.48, 1.81, -2.74]}}, "change of HSE06's formation energy in a cell of twice the area, eV": -0.01, "higher_forms_without_the_electronic_search": {"HSE06": [{"eV_higher": 0.58, "net_spin_moment_mu_B": 0, "new_bonds_angstrom": {"N5–Al50": 2.02, "N64–N65": 1.38, "N65–N93": 1.32, "Al81–Ga83": 2.8}, "broken_bonds_angstrom": {"Al50–N65": 4.06, "N65–Al81": 3.47, "N65–Ga83": 2.97}}]}}, {"charge": "0", "formation_energy_eV": {"HSE06": 7.84, "HISS": 8.11, "r²SCAN": 7.44}, "in_HSE06": {"net_spin_moment_mu_B": 3, "atoms": [{"atom": "N64", "bonds_angstrom": {"Ga80": 1.909, "Ga77": 1.913, "Ga49": 1.917}, "bond_angles_degrees": [112.6, 114.5, 116.9], "iao_charge": -0.66, "iao_charge_in_the_clean_stack": -0.86}, {"atom": "N62", "bonds_angstrom": {"Al88": 1.861, "Ga76": 1.918, "Ga47": 1.92}, "bond_angles_degrees": [113.5, 114.7, 118.1], "iao_charge": -0.73, "iao_charge_in_the_clean_stack": -0.91}, {"atom": "N93", "bonds_angstrom": {"Al109": 1.869, "Ga107": 1.911, "Ga110": 1.917}, "bond_angles_degrees": [112.9, 115.1, 116.4], "iao_charge": -0.75, "iao_charge_in_the_clean_stack": -0.91}, {"atom": "N65", "bonds_angstrom": {"Al81": 1.881, "Al50": 1.914, "Ga83": 1.927}, "bond_angles_degrees": [114.8, 115.1, 117.6], "iao_charge": -0.72, "iao_charge_in_the_clean_stack": -0.96}], "distances_across_the_defect_angstrom": {"N64–N93": 3.41, "N62–N93": 3.49, "N64–N62": 3.56, "N62–N65": 3.57, "N93–N65": 3.6, "N64–N65": 3.6}, "largest_move_of_a_host_atom_angstrom": {"within 5 Å": 0.25, "beyond": 0.03}, "hirshfeld_spins": {"N65": 0.66, "N64": 0.62, "N62": 0.58, "N93": 0.54}, "hyperfine_couplings_MHz": [{"atom": "N64", "isotope": "N-14", "isotropic": 12.9, "principal_values": [2.0, 2.0, 34.5]}, {"atom": "N65", "isotope": "N-14", "isotropic": 10.3, "principal_values": [-1.3, -1.1, 33.4]}, {"atom": "N62", "isotope": "N-14", "isotropic": 11.5, "principal_values": [1.2, 1.4, 31.9]}, {"atom": "N93", "isotope": "N-14", "isotropic": 12.0, "principal_values": [2.5, 2.6, 30.9]}], "localised_orbitals": [{"eV": 0.78, "spin": "down", "filling": 1.0, "share_on_the_near_atoms": 0.71, "largest_shares": {"N93": 0.21, "N62": 0.17, "N64": 0.14, "N65": 0.1}}, {"eV": 1.98, "spin": "down", "filling": 0.0, "share_on_the_near_atoms": 0.83, "largest_shares": {"N62": 0.45, "N93": 0.19, "N64": 0.07}}, {"eV": 2.09, "spin": "down", "filling": 0.0, "share_on_the_near_atoms": 0.83, "largest_shares": {"N93": 0.27, "N65": 0.25, "N64": 0.18}}, {"eV": 2.18, "spin": "down", "filling": 0.0, "share_on_the_near_atoms": 0.83, "largest_shares": {"N65": 0.34, "N64": 0.31}}], "included_correction_for_periodic_images_eV": 0.0, "near_atoms_angstrom": {"N93": [0.05, -0.06, 2.13], "N64": [1.47, -1.45, -0.63], "N62": [-1.98, -0.56, -0.66], "N65": [0.48, 2.02, -0.77], "N33": [0.01, 0.01, -3.12], "Ga110": [0.45, 1.77, 2.55], "Ga49": [1.32, -1.28, -2.54], "Ga47": [-1.76, -0.52, -2.57], "Al88": [-3.08, 0.78, 0.02], "Ga107": [-1.74, -0.55, 2.6], "Ga83": [2.23, 2.26, 0.0], "Ga76": [-2.17, -2.33, 0.05], "Al81": [-0.88, 3.06, -0.02], "Al109": [1.35, -1.32, 2.58], "Ga80": [3.13, -0.78, 0.03], "Ga77": [0.87, -3.12, 0.07], "Al50": [0.48, 1.79, -2.68]}}, "change of HSE06's formation energy in a cell of twice the area, eV": -0.02, "higher_forms_without_the_electronic_search": {"HSE06": [{"eV_higher": 0.03, "net_spin_moment_mu_B": 1}], "r²SCAN": [{"eV_higher": 0.11, "net_spin_moment_mu_B": 1}, {"eV_higher": 2.14, "net_spin_moment_mu_B": 1, "new_bonds_angstrom": {"N5–Al50": 2.05, "N64–N65": 1.47, "N65–N93": 1.47, "Al81–Ga83": 2.76}, "broken_bonds_angstrom": {"Al50–N65": 3.98, "N65–Al81": 3.39, "N65–Ga83": 2.83}}]}}, {"charge": "−1", "formation_energy_eV": {"HSE06": 9.44, "HISS": 10.0, "r²SCAN": 8.57}, "in_HSE06": {"net_spin_moment_mu_B": 2, "atoms": [{"atom": "N64", "bonds_angstrom": {"Ga80": 1.916, "Ga77": 1.921, "Ga49": 1.927}, "bond_angles_degrees": [113.5, 115.4, 119.2], "iao_charge": -0.58, "iao_charge_in_the_clean_stack": -0.86}, {"atom": "N62", "bonds_angstrom": {"Al88": 1.806, "Ga76": 1.855, "Ga47": 1.868}, "bond_angles_degrees": [111.8, 112.6, 117.6], "iao_charge": -0.97, "iao_charge_in_the_clean_stack": -0.91}, {"atom": "N93", "bonds_angstrom": {"Al109": 1.883, "Ga107": 1.924, "Ga110": 1.93}, "bond_angles_degrees": [114.8, 117.0, 118.5], "iao_charge": -0.64, "iao_charge_in_the_clean_stack": -0.91}, {"atom": "N65", "bonds_angstrom": {"Al81": 1.809, "Al50": 1.823, "Ga83": 1.851}, "bond_angles_degrees": [113.1, 114.9, 115.1], "iao_charge": -1.04, "iao_charge_in_the_clean_stack": -0.96}], "distances_across_the_defect_angstrom": {"N62–N65": 3.49, "N62–N93": 3.5, "N64–N93": 3.54, "N64–N62": 3.57, "N93–N65": 3.6, "N64–N65": 3.6}, "largest_move_of_a_host_atom_angstrom": {"within 5 Å": 0.27, "beyond": 0.05}, "hirshfeld_spins": {"N64": 0.74, "N93": 0.73}, "hyperfine_couplings_MHz": [{"atom": "N64", "isotope": "N-14", "isotropic": 18.3, "principal_values": [-1.0, -0.8, 56.8]}, {"atom": "N93", "isotope": "N-14", "isotropic": 17.0, "principal_values": [-2.1, -2.0, 55.1]}, {"atom": "N62", "isotope": "N-14", "isotropic": 3.6, "principal_values": [1.8, 2.0, 7.1]}, {"atom": "N65", "isotope": "N-14", "isotropic": 2.3, "principal_values": [0.8, 1.0, 5.0]}], "localised_orbitals": [{"eV": 0.85, "spin": "down", "filling": 1.0, "share_on_the_near_atoms": 0.38, "largest_shares": {"N5": 0.34, "N65": 0.14, "N62": 0.1, "N33": 0.06}}, {"eV": 1.08, "spin": "up", "filling": 1.0, "share_on_the_near_atoms": 0.77, "largest_shares": {"N65": 0.38, "N62": 0.29}}, {"eV": 1.31, "spin": "down", "filling": 1.0, "share_on_the_near_atoms": 0.81, "largest_shares": {"N65": 0.36, "N62": 0.33}}, {"eV": 2.4, "spin": "down", "filling": 0.0, "share_on_the_near_atoms": 0.82, "largest_shares": {"N93": 0.39, "N64": 0.24}}, {"eV": 2.79, "spin": "down", "filling": 0.0, "share_on_the_near_atoms": 0.83, "largest_shares": {"N64": 0.45, "N93": 0.28}}], "included_correction_for_periodic_images_eV": 0.11, "near_atoms_angstrom": {"N62": [-1.93, -0.56, -0.62], "N65": [0.48, 1.96, -0.72], "N64": [1.51, -1.49, -0.66], "N93": [0.05, -0.06, 2.23], "Ga47": [-1.75, -0.53, -2.48], "N33": [0.01, 0.02, -3.12], "Al88": [-3.03, 0.73, -0.01], "Al81": [-0.82, 3.02, -0.05], "Ga83": [2.17, 2.26, -0.02], "Al50": [0.47, 1.79, -2.54], "Ga110": [0.46, 1.8, 2.54], "Ga49": [1.32, -1.27, -2.56], "Ga76": [-2.18, -2.28, 0.02], "Ga107": [-1.78, -0.55, 2.59], "Al109": [1.37, -1.34, 2.6], "Ga80": [3.15, -0.76, 0.03], "Ga77": [0.85, -3.14, 0.06]}}, "change of HSE06's formation energy in a cell of twice the area, eV": 0.0, "higher_forms_without_the_electronic_search": {"r²SCAN": [{"eV_higher": 0.59, "net_spin_moment_mu_B": 0}]}}, {"charge": "−2", "formation_energy_eV": {"HSE06": 11.4, "HISS": 12.47, "r²SCAN": 10.05}, "in_HSE06": {"net_spin_moment_mu_B": 1, "atoms": [{"atom": "N64", "bonds_angstrom": {"Ga80": 1.914, "Ga77": 1.918, "Ga49": 1.921}, "bond_angles_degrees": [114.5, 116.4, 118.6], "iao_charge": -0.58, "iao_charge_in_the_clean_stack": -0.86}, {"atom": "N62", "bonds_angstrom": {"Al88": 1.796, "Ga47": 1.846, "Ga76": 1.849}, "bond_angles_degrees": [113.7, 114.6, 117.6], "iao_charge": -0.99, "iao_charge_in_the_clean_stack": -0.91}, {"atom": "N93", "bonds_angstrom": {"Al109": 1.797, "Ga107": 1.851, "Ga110": 1.858}, "bond_angles_degrees": [112.4, 115.7, 117.0], "iao_charge": -0.98, "iao_charge_in_the_clean_stack": -0.91}, {"atom": "N65", "bonds_angstrom": {"Al81": 1.802, "Al50": 1.803, "Ga83": 1.846}, "bond_angles_degrees": [114.7, 115.0, 117.1], "iao_charge": -1.06, "iao_charge_in_the_clean_stack": -0.96}], "distances_across_the_defect_angstrom": {"N64–N93": 3.46, "N62–N93": 3.5, "N62–N65": 3.56, "N93–N65": 3.59, "N64–N62": 3.62, "N64–N65": 3.65}, "largest_move_of_a_host_atom_angstrom": {"within 5 Å": 0.28, "beyond": 0.18}, "hirshfeld_spins": {"N64": 0.74}, "hyperfine_couplings_MHz": [{"atom": "N64", "isotope": "N-14", "isotropic": 37.9, "principal_values": [-1.1, -1.0, 115.8]}, {"atom": "Ga49", "isotope": "Ga-69", "isotropic": -102.7, "principal_values": [-108.3, -104.6, -95.2]}, {"atom": "Ga77", "isotope": "Ga-69", "isotropic": -102.2, "principal_values": [-103.6, -103.2, -99.6]}, {"atom": "N67", "isotope": "N-14", "isotropic": 4.9, "principal_values": [2.8, 2.9, 9.1]}], "localised_orbitals": [{"eV": 1.52, "spin": "up", "filling": 1.0, "share_on_the_near_atoms": 0.79, "largest_shares": {"N93": 0.33, "N65": 0.31, "N62": 0.06}}, {"eV": 1.57, "spin": "up", "filling": 1.0, "share_on_the_near_atoms": 0.79, "largest_shares": {"N62": 0.41, "N65": 0.19, "N93": 0.09}}, {"eV": 1.58, "spin": "down", "filling": 1.0, "share_on_the_near_atoms": 0.8, "largest_shares": {"N65": 0.4, "N93": 0.17, "N62": 0.14}}, {"eV": 1.64, "spin": "down", "filling": 1.0, "share_on_the_near_atoms": 0.79, "largest_shares": {"N62": 0.33, "N93": 0.27, "N65": 0.09}}, {"eV": 3.02, "spin": "down", "filling": 0.0, "share_on_the_near_atoms": 0.83, "largest_shares": {"N64": 0.68}}], "included_correction_for_periodic_images_eV": 0.42, "near_atoms_angstrom": {"N93": [0.07, -0.07, 2.14], "N62": [-1.97, -0.56, -0.66], "N65": [0.48, 2.01, -0.75], "N64": [1.52, -1.49, -0.66], "Ga110": [0.45, 1.71, 2.52], "Ga47": [-1.76, -0.53, -2.49], "Ga107": [-1.67, -0.53, 2.56], "Al88": [-3.03, 0.73, 0.0], "Ga83": [2.15, 2.26, -0.01], "N33": [0.01, 0.02, -3.13], "Al81": [-0.82, 3.02, -0.04], "Ga49": [1.31, -1.27, -2.55], "Ga76": [-2.17, -2.26, 0.03], "Al50": [0.47, 1.8, -2.54], "Al109": [1.32, -1.28, 2.6], "Ga80": [3.14, -0.75, 0.05], "Ga77": [0.85, -3.13, 0.09]}}, "change of HSE06's formation energy in a cell of twice the area, eV": 0.05}, {"charge": "−3", "formation_energy_eV": {"HSE06": 13.84, "HISS": 15.43, "r²SCAN": 12.01}, "in_HSE06": {"net_spin_moment_mu_B": 0, "atoms": [{"atom": "N64", "bonds_angstrom": {"Ga80": 1.837, "Ga77": 1.839, "Ga49": 1.842}, "bond_angles_degrees": [112.6, 114.3, 116.8], "iao_charge": -0.92, "iao_charge_in_the_clean_stack": -0.86}, {"atom": "N62", "bonds_angstrom": {"Al88": 1.787, "Ga47": 1.842, "Ga76": 1.845}, "bond_angles_degrees": [113.3, 115.8, 118.9], "iao_charge": -0.99, "iao_charge_in_the_clean_stack": -0.91}, {"atom": "N93", "bonds_angstrom": {"Al109": 1.793, "Ga107": 1.836, "Ga110": 1.845}, "bond_angles_degrees": [114.5, 117.2, 118.3], "iao_charge": -0.99, "iao_charge_in_the_clean_stack": -0.91}, {"atom": "N65", "bonds_angstrom": {"Al81": 1.792, "Al50": 1.798, "Ga83": 1.843}, "bond_angles_degrees": [114.7, 115.9, 118.1], "iao_charge": -1.06, "iao_charge_in_the_clean_stack": -0.96}], "distances_across_the_defect_angstrom": {"N64–N93": 3.46, "N62–N93": 3.57, "N64–N62": 3.58, "N62–N65": 3.59, "N64–N65": 3.61, "N93–N65": 3.65}, "new_bonds_angstrom": {"H160–Si201": 1.81}, "largest_move_of_a_host_atom_angstrom": {"within 5 Å": 0.26, "beyond": 0.28}, "localised_orbitals": [{"eV": 1.32, "spin": "both", "filling": 1.0, "share_on_the_near_atoms": 0.54, "largest_shares": {"N5": 0.18, "N93": 0.14, "N65": 0.11, "N64": 0.09}}, {"eV": 1.91, "spin": "both", "filling": 1.0, "share_on_the_near_atoms": 0.8, "largest_shares": {"N65": 0.34, "N93": 0.16, "N62": 0.15, "N64": 0.06}}, {"eV": 1.98, "spin": "both", "filling": 1.0, "share_on_the_near_atoms": 0.79, "largest_shares": {"N62": 0.32, "N93": 0.22, "N65": 0.12}}, {"eV": 2.09, "spin": "both", "filling": 1.0, "share_on_the_near_atoms": 0.78, "largest_shares": {"N64": 0.43, "N93": 0.11, "N65": 0.08, "N62": 0.07}}], "included_correction_for_periodic_images_eV": 0.95, "near_atoms_angstrom": {"N64": [1.47, -1.44, -0.62], "N62": [-2.0, -0.55, -0.66], "N93": [0.06, -0.05, 2.21], "N65": [0.48, 2.04, -0.75], "Ga49": [1.32, -1.28, -2.45], "Ga47": [-1.74, -0.52, -2.48], "Ga110": [0.44, 1.72, 2.53], "Ga83": [2.15, 2.24, -0.01], "Ga107": [-1.68, -0.52, 2.56], "Ga76": [-2.15, -2.26, 0.03], "N33": [0.02, 0.02, -3.13], "Al88": [-3.04, 0.74, 0.0], "Al50": [0.47, 1.79, -2.53], "Al81": [-0.82, 3.03, -0.03], "Al109": [1.32, -1.27, 2.57], "Ga80": [3.07, -0.8, 0.02], "Ga77": [0.9, -3.05, 0.05]}}, "change of HSE06's formation energy in a cell of twice the area, eV": 0.05}], "charges_tried_and_not_held": {"r²SCAN": {"+4": "a hole lay in the stack's own filled states, wholly or in part"}}, "agreement_of_the_functionals": {"formation_energies_of_one_sign": "8 of 8"}, "run_times": ["r²SCAN relaxation in our DFT code, 33 runs (291 to 292 atoms): 58 to 2,237 s each on 16 vCPUs (AMD EPYC, AMD EPYC 9755, AMD EPYC 9R45, Intel Xeon).", "search of the defect's forms with the learned potential PET-MAD, 2 runs (291 atoms): 270 to 554 s each on 16 vCPUs (AMD EPYC, Intel Xeon).", "r²SCAN single point with a search for lower states in our DFT code, 6 runs (291 to 292 atoms): 137 to 1,418 s each on 16 vCPUs (AMD EPYC, Intel Xeon).", "r²SCAN rough single points on the proposed forms in our DFT code, 8 runs (291 atoms): 131 to 217 s each on 16 vCPUs (AMD EPYC, Intel Xeon, Intel Xeon 6975P-C).", "r²SCAN relaxation in our DFT code, 6 runs (291 atoms): 12 to 22 s each on one H100.", "relaxations with a learned potential, and not DFT, 14 runs (291 atoms): 4 to 15 s each on one shared H100.", "r²SCAN single point with a search for lower states in our DFT code, 3 runs (291 atoms): 12 to 44 s each on one H100.", "HSE06 relaxation in our DFT code, 4 runs (291 to 292 atoms): 342 to 1,476 s each on 16 vCPUs (AMD EPYC, AMD EPYC 9755).", "HSE06 single point with a search for lower states in our DFT code (292 atoms): 37 s on one H200.", "HSE06 relaxation in our DFT code, 11 runs (291 to 583 atoms): 16 to 94 s each on one H100.", "HSE06 relaxation in our DFT code, 6 runs (291 atoms): 503 to 1,797 s each on 32 vCPUs (AMD EPYC, Intel Xeon).", "HSE06 single point with a search for lower states in our DFT code, 16 runs (291 atoms): 719 to 6,564 s each on 32 vCPUs (AMD EPYC, AMD EPYC 9755, Intel Xeon).", "HSE06 single point with a search for lower states in our DFT code, 5 runs (291 atoms): 36 to 187 s each on one H100.", "HISS single point with a search for lower states in our DFT code, 6 runs (291 atoms): 625 to 5,525 s each on 32 vCPUs (AMD EPYC, Intel Xeon).", "HISS single point with a search for lower states in our DFT code (292 atoms): 59 s on one H200.", "HISS single point with a search for lower states in our DFT code, 2 runs (291 atoms): 50 to 54 s each on one H100.", "TASK single point with a search for lower states in our DFT code, 7 runs (291 to 292 atoms): 134 to 884 s each on 16 vCPUs (AMD EPYC).", "TASK single point with a search for lower states in our DFT code, 2 runs (291 atoms): 13 to 16 s each on one H100.", "HSE06 relaxation in our DFT code (584 atoms): 32 s on one H200."]}